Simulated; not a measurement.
{"formula": "Pd3Se2S", "space_group": "P4_2/mbc", "property": "electric field gradients and quadrupole couplings", "method": {"name": "r²SCAN", "program": "dft", "known_error": "In our tests on 74 crystals, 83 quadrupole couplings of various elements lay typically 10% from the measured ones, and within 25% four times in five, though small ones can be far off."}, "notes": ["The gradients are for atoms at rest. Vzz is the tensor's principal value of largest size. A coupling is the size of eQVzz/h, for the isotope's tabulated quadrupole moment Q (Stone, IAEA, INDC(NDS)-0833, 2021). A site's number counts its element's sites in the structure's order."], "caution": "Some of these results are doubtful; see the notes after them.", "structure": {"cell": {"a": 11.483, "c": 6.978}, "sites": [["Pd", "8g", 0.1087, 0.6087, 0.25], ["Pd", "8h", 0.0442, 0.1312, 0], ["Pd", "8h", 0.2223, 0.3605, 0], ["Se", "16i", 0.114, 0.8221, 0.2231], ["S", "8g", 0.4051, 0.9051, 0.25]], "relaxed_in": "r²SCAN", "starting_structure": "a calculated one from the Materials Project"}, "values": {"sites": {"Pd1": {"Vzz_1e21_V_per_m2": null}, "Pd2": {"Vzz_1e21_V_per_m2": null}, "Pd3": {"Vzz_1e21_V_per_m2": null}, "Se": {"Vzz_1e21_V_per_m2": 6.05, "asymmetry": 0.57}, "S": {"Vzz_1e21_V_per_m2": -2.91, "asymmetry": 0.24, "Vzz_axis": "at 74° to its shortest bond (to Pd)", "isotope": "33S", "quadrupole_coupling_size_MHz": 4.88, "highest_NQR_line_MHz": 2.47}}}, "ground_state": {"method": "r²SCAN", "program": "dft", "energy_above_hull_meV_per_atom": 0, "magnetic_order": "none"}, "notes_on_the_results": {"notes": ["In 10²¹ V/m², Vzz comes out as −4.36 (asymmetry 0.26) at Pd1, −6.23 (asymmetry 0.05) at Pd2 and −4.97 (asymmetry 0.39) at Pd3. That isn't given as a value, since it's what is left of large parts that cancel, on which our codes have disagreed.", "By Löwdin's projections, S's p orbital along the axis of Vzz holds 1.54 electrons, and the two across it 1.47 each on average. These counts move charge from anions to cations, so they compare only between sites with like neighbours, and to about 0.03 electron. In our tests an imbalance of under 0.2 electron followed the gradient poorly.", "The remaining notes are on the crystal's structure and ground state.", "In r²SCAN, a gap as narrow as this crystal's is often half the real one, or less."]}, "run_times": {"this_property": ["r²SCAN single point with electric field gradients (48 atoms, 54 k-points): 61 s on 16 vCPUs (Intel Xeon).", "r²SCAN single point (48 atoms, 54 k-points): 1.9 min on 16 vCPUs (Intel Xeon).", "Together these used 47 vCPU-minutes."]}}